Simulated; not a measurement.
{"title": "A matched pair for the selective deposition of Mo: MoCl₅, with no inhibitor, on Mo(110) and on chlorinated Si₃N₄", "precursor": "MoCl₅ [molybdenum pentachloride]", "co-reactant": "H₂ [hydrogen]", "series": ["Selective deposition: each precursor, with no inhibitor, on two surfaces. The first is bare Mo(110), and the second is β-Si₃N₄(0001) with 6.0 Cl and 6.0 NH per nm²", "Selective deposition: MoCl₅ [molybdenum pentachloride], with no inhibitor, on two surfaces. The first is bare Mo(110), and the second is each member in turn"], "method": "Plane-wave PAW DFT, on periodic slabs. Learned potentials quenched any glass and proposed the poses and paths, and r²SCAN+rVV10 refined the lowest, so it gives the structures, bond lengths and charges. The other functionals' energies are single points on those structures, with hybrids only where the slab has a gap. A lower pose or path may exist, and only a few sorts of first reaction were searched.", "known_errors": "Such calculations failed our test of whether they predict a measured selectivity. A kinetic rule, which we fixed beforehand, turned their energies into a call of growth on one surface, on the other, or with no selectivity. It was right for 22 of 50 published cases (44%), where always saying “no selectivity” is right for 25. Of the 25 selective cases it got 6 and had 3 backwards, and it called 9 of the other 25 selective. Where all the functionals agreed it was right for 19 of 38. On 24 further cases it got 11, as does that same guess. This tests the slabs, the energies and that rule together, and says nothing of any one energy's accuracy. The simpler comparisons of rates that are given here weren't tested themselves, and neither they nor the methods' agreement should be read as a forecast of whether or where a film grows. Each surface is one small, ideal patch, which is taken to stay as it is. A rate is that of the most reactive site that was found, however scarce, so a face with few such sites can seem as reactive as one with many. Steps, grain boundaries, dirt, later reactions, the precursor's decomposition in the gas and the growth of nuclei are left out, so a ratio of first steps' rates isn't a film's selectivity. This method's transition states missed our check against measurements: r²SCAN+rVV10 put 18 of 19, mostly of small molecules on silicon and metals, lower against the gas than experiments do, and was off by 0.38 eV on average (76% of their mean size, or 3.7 decades in a rate at 250 °C), and rev-vdW-DF2 by 0.30 eV (59%). A second check judged r²SCAN+rVV10's mean errors by pass marks that we fixed beforehand. Its measurements are mostly of small molecules, and its desorptions mostly of weakly bound ones, near 200 K. The 55 free-energy barriers to desorption from metals were 22% off, mostly too high, which passes, but is no better than guessing one value for all (rev-vdW-DF2 was 30% off, mostly too low, and misses). Without Au and Ag r²SCAN+rVV10's error is 32%, which would miss. The 31 on bare oxides and graphite were 18% off, which passes (rev-vdW-DF2 was 29% off, and misses). The 20 prefactors of desorption were 1.5 decades off, mostly too high, which only just passes, but is no better than guessing one value for all. The 16 free-energy barriers to a first reaction on metals were 26% off, mostly too low, which misses (rev-vdW-DF2 was 26% off, mostly too low, and misses). The 14 free-energy barriers to a layer's decomposition on metals were 51% off, mostly too high, which misses, and is no better than guessing one value for all (rev-vdW-DF2 was 50% off, and misses). The worst was four times too high, in a perfect layer that left its fragments no free site, and 3 more layers gave no value. The 10 chances that a precursor reacts at a collision were 4.2 decades off, too high in 8, which misses, and is no better than guessing one value for all (rev-vdW-DF2 was 4.0 decades off, too high in 8, and misses). About half of those references are our estimates from the dose that saturates a face, whereas the calculation is for its best site. The 12 chances that H₂ or CH₄ reacts at a collision with a metal were 1.6 decades off, too high in 12, which passes (rev-vdW-DF2 was 1.0 decades off, too high in 10, and passes). The 43 full layers' densities were 27% off, which misses. On metals the outcome was right for 42 of 43 molecules that react on heating, and 18 of 27 that leave whole, which misses. Another 5 of its slowest cases hadn't ended. No rate was checked for a precursor of Mo, Ru or Hf, on a native oxide, or for any precursor on a layer.", "definitions": "Energies are electronic ones, in eV, with no zero-point term. A binding energy, a top and a reaction energy count from the surface and the molecule apart, and are negative where they lie lower. A reaction's top is its highest saddle, or what stands in for one, and its products may lie higher still. Its barrier is that top above the whole molecule's bound state, as it's given. No barrier was searched between that state and the gas or a path's start, so the desorption barrier is taken as the binding's size. A reaction's values are those of the site where its path was followed, and its product may lie lower at another. A table of the fastest reaction's rates takes each method's own fastest at each temperature. A star marks what is bound to the surface, and ·H a molecule or ligand that has taken up a hydrogen.", "rates": {"about": "Rates are by transition-state theory, from each named method's energies on r²SCAN+rVV10's structures, with a value for each temperature. The spread is the range of the methods' logarithms. rev-vdW-DF2 and optB88-vdW are close kin, so their agreement shows little. Gases are ideal, with their translation, rigid rotation, symmetry number and spin. Calculated vibrations are r²SCAN+rVV10's harmonic ones, of the whole molecule and of the surface's light atoms that it engages. A small imaginary one counts as real, and any under 50 cm⁻¹ is raised to that. Estimated vibrations come from a rule of ours, which turns a gas's rigid motions into soft vibrations and is fitted to calculated ones, so their prefactors are only typical ones. On 919 calculated states, most of them outside that fit, it misses the free energy's thermal part by 12% on average (about 13-fold in a rate at 280 °C), and by far more with bulky ligands, so it's shifted to match a like calculated state where there is one. Every site is taken to cover 0.2 nm², to match the calculated one, to ignore its neighbours and to trap each molecule that strikes it while it's empty. Desorption follows from that by detailed balance. “At once” marks a constant over kT/h, about 10¹³ s⁻¹, where this theory fails and no spread is given. A reaction's rate is how fast an unreacted site is converted for good, if that were its only reaction. A product can fall back until its by-product leaves, or until a further step uses it up, which is assumed to take a second. Only the time that a site spends unreacted is counted, so a rate can exceed that step's. A reaction with no barrier, whose product lies below the bound molecule, is taken straight from the gas, with no wait as that molecule, so its rate is an upper limit. An H atom that splits off an arriving molecule on a metal is assumed not to return. The rate includes the wait for a molecule, so it can't exceed the collisions, and methods that all reach that limit may still differ on the barrier. Tunnelling, other conformers and a weakly bound molecule's free gliding are left out, so the spread isn't the whole error. These are single steps on an ideal face, and not rates of growth.", "celsius": [250, 400, 550], "pressures_Pa": {"precursor": 10, "co-reactant": 100}}, "surfaces": {"Mo(110)": {"is": "bare Mo(110)", "work_function_eV": {"r²SCAN+rVV10": 4.74}}, "chlorinated Si₃N₄": {"is": "β-Si₃N₄(0001) with 6.0 Cl and 6.0 NH per nm²", "note": "The crystal's own narrow channels run straight through the slab, to its held back. Its lowest empty level lies at its back.", "slab's_band_edges_from_the_vacuum_eV": {"r²SCAN+rVV10": {"highest_filled": -6.46, "lowest_empty": -1.82}, "HSE06-D3(BJ)": {"highest_filled": -7.08, "lowest_empty": -2.04}}}}, "precursor_on_the_clean_surfaces": {"Mo(110)": {"cell": "1.12 nm², 64 atoms before the gas, 3×3 k-points and 510 eV", "doubts": ["Some of these results are doubtful; see the notes after them."], "whole_molecule": {"held_by": "4 bonds between its Mo and the face's Mo and 8 bonds between its Cl and the face's Mo", "shortest_distances_Å": {"its Mo to the face's Mo": 2.58, "its Cl to the face's Mo": 2.41}, "its_most_stretched_bond": "Mo–Cl, by 16%", "bader_charge_of_the_bound_molecule_e": -1.8, "binding_energy_eV": {"r²SCAN+rVV10": -6.78, "rev-vdW-DF2": -6.31, "optB88-vdW": -6.23, "spread": "0.55 eV (8%)"}, "vibrations": "calculated", "desorption": {"log10_prefactor_per_second_at_400_C": 17.4, "log10_rate_constant_per_second": {"r²SCAN+rVV10": [-46.6, -32.3, -23.3], "rev-vdW-DF2": [-42.0, -28.8, -20.4], "optB88-vdW": [-41.3, -28.2, -19.9], "spread": [5.3, 4.1, 3.4]}}}, "fastest_reaction_by_r²SCAN+rVV10_at_400_C": {"equation": "MoCl₅ → MoCl₄* + Cl*", "doubts": ["Some of these results are doubtful; see the notes after them."], "sort": "scission of its Mo–Cl bond", "bader_charge_of_the_gas's_atoms_at_its_end_e": -2.19, "reaction_energy_eV": {"r²SCAN+rVV10": -7.56, "rev-vdW-DF2": -6.98, "optB88-vdW": -6.85, "spread": "0.71 eV (9%)"}, "vibrations": "calculated", "notes_on_the_results": {"doubts": ["No barrier was found on the path to its product, so its rate is an upper limit."]}}, "log10_rate_of_the_fastest_reaction_per_site_per_second": {"r²SCAN+rVV10": [4.1, 4.1, 4.0], "rev-vdW-DF2": [4.1, 4.1, 4.0], "optB88-vdW": [4.1, 4.1, 4.0], "spread": [0.0, 0.0, 0.0]}, "notes_on_the_results": {"doubts": ["The search for poses also met a reacted state (MoCl₅ → MoCl₃* + Cl* + Cl*) at about -7.7 eV in r²SCAN+rVV10, below the bound molecule and every product on the surface that is given. No path to it is given, so the molecule may be held more firmly than these values and rates suggest."]}}, "chlorinated Si₃N₄": {"cell": "1.50 nm², 141 atoms before the gas, 1×1 k-points and 510 eV", "doubts": ["Some of these results are doubtful; see the notes after them."], "whole_molecule": {"held_by": "no bond or hydrogen bond, going by distances", "shortest_distances_Å": {"its Cl to the face's Cl": 3.55}, "bader_charge_of_the_bound_molecule_e": 0.0, "binding_energy_eV": {"r²SCAN+rVV10": -0.38, "rev-vdW-DF2": -0.34, "optB88-vdW": -0.5, "HSE06-D3(BJ)": -0.52, "spread": "0.18 eV (47%)"}, "vibrations": "calculated", "desorption": {"log10_rate_constant_per_second": {"r²SCAN+rVV10": ["at once", "at once", "at once"], "rev-vdW-DF2": ["at once", "at once", "at once"], "optB88-vdW": [12.9, "at once", "at once"], "HSE06-D3(BJ)": [12.6, "at once", "at once"]}}}, "fastest_reaction_by_r²SCAN+rVV10_at_400_C": {"equation": "MoCl₅ → MoCl₅, which only trades Cl with the face, and is left with no bond to it", "doubts": ["Some of these results are doubtful; see the notes after them."], "sort": "a reaction in which the face's Si–Cl bond parts", "lengths_at_its_top_Å": {"Si–Cl, parting": 2.94, "Cl–Si, forming": 2.72}, "bader_charge_of_the_gas's_atoms_at_its_end_e": -0.39, "barrier_eV": {"r²SCAN+rVV10": 1.83, "rev-vdW-DF2": 1.72, "optB88-vdW": 1.7, "HSE06-D3(BJ)": 1.84, "spread": "0.14 eV (8%)"}, "top_eV": {"r²SCAN+rVV10": 1.44, "rev-vdW-DF2": 1.38, "optB88-vdW": 1.21, "HSE06-D3(BJ)": 1.32, "spread": "0.23 eV (16%)"}, "reaction_energy_eV": {"r²SCAN+rVV10": -0.35, "rev-vdW-DF2": -0.31, "optB88-vdW": -0.47, "HSE06-D3(BJ)": -0.49, "spread": "0.18 eV (51%)"}, "vibrations": "calculated", "log10_prefactor_per_second_at_400_C": 11.8, "notes_on_the_results": {"doubts": ["Its product is a neutral MoCl₅ with no bond to the face, which could desorb. That wasn't calculated, so its rate isn't that of anything's staying, and leaves out any escape before that product falls back."]}}, "log10_rate_of_the_fastest_reaction_per_site_per_second": {"r²SCAN+rVV10": [-15.6, -12.3, -11.0], "rev-vdW-DF2": [-15.0, -11.9, -11.2], "optB88-vdW": [-13.3, -10.6, -10.3], "HSE06-D3(BJ)": [-14.5, -11.4, -10.2], "spread": [2.3, 1.7, 1.0]}, "other_reactions": [{"equation": "N–H* + MoCl₅ → N–MoCl₄* + HCl", "no_result": "DFT followed it, but its top, its product or its rate was unsound, so its values are left out. As calculated it wasn't clearly faster than those that are given, though it might be."}], "notes_on_the_results": {"doubts": ["D3's coefficients for Mo switch near these structures, by a step of about 0.11 eV for each such atom, so HSE06-D3(BJ)'s values are less sure."]}}}, "co_reactant_on_the_clean_surface": {"Mo(110)": {"cell": "1.12 nm², 64 atoms before the gas, 3×3 k-points and 510 eV", "whole_molecule": {"held_by": "2 bonds between its H and the face's Mo", "shortest_distances_Å": {"its H to the face's Mo": 1.88}, "its_most_stretched_bond": "H–H, by 17%", "bader_charge_of_the_bound_molecule_e": -0.17, "binding_energy_eV": {"r²SCAN+rVV10": -0.5, "rev-vdW-DF2": -0.4, "optB88-vdW": -0.35, "spread": "0.15 eV (30%)"}, "vibrations": "calculated", "desorption": {"log10_prefactor_per_second_at_400_C": 14.4, "log10_rate_constant_per_second": {"r²SCAN+rVV10": [10.2, 11.2, 11.7], "rev-vdW-DF2": [11.1, 11.9, 12.3], "optB88-vdW": [11.6, 12.3, 12.6], "spread": [1.4, 1.1, 0.9]}}}, "fastest_reaction_by_r²SCAN+rVV10_at_400_C": {"equation": "H₂ → H* + H*", "doubts": ["Some of these results are doubtful; see the notes after them."], "sort": "scission of its H–H bond", "lengths_at_its_top_Å": {"H–H, parting": 1.06}, "bader_charge_of_the_gas's_atoms_at_its_end_e": -0.98, "barrier_eV": {"r²SCAN+rVV10": 0.05, "rev-vdW-DF2": 0.07, "optB88-vdW": 0.08, "spread": "0.03 eV"}, "top_eV": {"r²SCAN+rVV10": -0.45, "rev-vdW-DF2": -0.34, "optB88-vdW": -0.27, "spread": "0.18 eV (40%)"}, "reaction_energy_eV": {"r²SCAN+rVV10": -1.62, "rev-vdW-DF2": -1.41, "optB88-vdW": -1.33, "spread": "0.29 eV (18%)"}, "vibrations": "calculated", "log10_prefactor_per_second_at_400_C": 13.0, "notes_on_the_results": {"doubts": ["By r²SCAN+rVV10 at 400 °C its H could return within a second, so its rate holds only if that H is carried off."]}}, "log10_rate_of_the_fastest_reaction_per_site_per_second": {"r²SCAN+rVV10": [6.2, 6.2, 6.1], "rev-vdW-DF2": [6.2, 6.1, 6.0], "optB88-vdW": [6.2, 6.0, 5.9], "spread": [0.0, 0.2, 0.2]}}}, "comparison": {"about": "These are calculated steps on ideal slabs, and no forecast of whether or where a film grows, even where the methods agree. A rule that we built on such steps called 22 of 50 published cases of selective deposition rightly (44%), where always saying “no selectivity” gets 25. What follows comes from the same states as the rates above. The precursor's uptake is how often an empty site gains it for at least a second. Where the bound molecule stays that long, every collision is assumed to count, less any that a calculated saddle before that state turns back. Otherwise it's the collisions times the chance of its likeliest reaction that leaves its central atom there. It has a range where a product can fall back or carry that atom off, or where the whole molecule, if it ignored its neighbours, would fill most sites but leaves within a second, as the further step that uses that state up takes a second or no time. Where r²SCAN+rVV10 has a by-product leave within that second, its calculated exit is the further step, and gives no range.", "at_400_C": "By r²SCAN+rVV10, on Mo(110) the precursor binds by 6.8 eV and stays, and is assumed to be taken up at every collision, which is an upper limit, as any barrier on its way in is left out. On chlorinated Si₃N₄ the precursor's uptake isn't known here."}, "run_times": {"about": "Measured hours of all the calculations that this pair draws on, most of which other records share. A card is a GPU.", "programs": ["dft", "dft", "PET-MAD-S 1.6.0", "simple-dftd3 1.7"], "r²SCAN+rVV10": {"core_hours": 499.59}, "rev-vdW-DF2": {"core_hours": 23.21}, "optB88-vdW": {"core_hours": 16.26}, "HSE06-D3(BJ)": {"core_hours": 63.97}, "searches, and other runs": {"core_hours": 65.55, "card_hours": 0.07}}}